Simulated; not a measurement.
{"formula": "W3MoSe8", "space_group": "P-6m2", "property": "point defect", "of": {"defect": "W vacancy", "site": ["W", "1a", 0, 0, 0]}, "method": {"name": "r²SCAN+rVV10 supercell at one k-point, searched from several starting structures in PBEsol, corrected for its size, and set against HSE06's band edges", "program": "VASP 6.6.1, with our DFT code for the band edges and the permittivity, and pydefect 0.10.1 for the correction", "known_error": "This sort of defect wasn't checked systematically, but donors' levels deeper than 0.1 eV were 0.4 eV from measured ones on average, and anion vacancies' 0.6 eV; formation energies were 0.5 eV off for Schottky and Frenkel pairs, nearly all in halides, and a like calculation of neutral oxygen vacancies was 0.8 eV off."}, "caution": "Some of these results are doubtful; see the notes after them.", "structure": {"cell": {"a": 3.301, "c": 26.271}, "sites": [["W", "1a", 0, 0, 0], ["W", "2h", "1/3", "2/3", 0.2502], ["Mo", "1b", 0, 0, 0.5], ["Se", "2g", 0, 0, 0.1869], ["Se", "2g", 0, 0, 0.3136], ["Se", "2h", "1/3", "2/3", 0.0634], ["Se", "2h", "1/3", "2/3", 0.4369]], "relaxed_in": "r²SCAN+rVV10", "starting_structure": "an ordered model of a disordered alloy, made by putting other elements into a structure from the Materials Project or the Crystallography Open Database and relaxing it with the learned potential PET-OMat"}, "values": {"host_band_gap_eV": 1.43, "stable_charges": [1, 0, -1, -2], "further_charges_may_be_stable": true, "transition_levels": [{"charges": "+1/0", "above_valence_band_eV": 0.11, "below_conduction_band_eV": 1.32}, {"charges": "0/-1", "above_valence_band_eV": 0.54, "below_conduction_band_eV": 0.89}, {"charges": "-1/-2", "above_valence_band_eV": 0.76, "below_conduction_band_eV": 0.67}], "formation_energy_with_fermi_level_at_valence_band_top_eV": {"+1": 3.34, "0": 3.45, "-1": 3.99, "-2": 4.75}, "formation_energy_with_fermi_level_in_mid_gap_eV": 3.28, "growth_for_these_energies": {"favours_the_defect": "most", "chemical_potentials_from_elements_at_0_K_eV": {"W": -1.84}, "in_equilibrium_with": ["elemental Se", "solid WSe₂ from the Materials Project"]}, "opposite_growth": {"chemical_potentials_from_elements_at_0_K_eV": {"W": 0.0}, "in_equilibrium_with": ["elemental W"], "adds_to_formation_energy_eV": 1.84}, "unpaired_electrons": {"+1": 1, "0": 2, "-1": 3, "-2": 0}, "capture_of_a_carrier": {"charge_before": 0, "captures": "electron", "zero_phonon_line_eV": 0.89, "relaxation_energy_eV": 0.08, "mean_phonon_energy_meV": null, "huang_rhys_factor": null, "classical_barrier_to_nonradiative_capture_eV": null, "emission_peak_if_radiative_eV": 0.81, "emission_width_at_300_K_eV": 0.15}}, "ground_state": {"method": "r²SCAN+rVV10", "program": "our DFT code", "energy_above_hull_meV_per_atom": 1, "magnetic_order": "none"}, "notes_on_the_results": {"notes": ["Charges from +2 to −4 were calculated, in a supercell of 108 atoms whose images lie 9.9 Å apart. There, at one mean-value k-point, away from Γ, VASP relaxed 42 defect structures with PBEsol, and then, with r²SCAN+rVV10, the best at each charge that the defect held. A relaxation stops, often at its first step in the second functional, once it is predicted to gain under 4 meV more in the first or 8 meV in the second, and that gain is counted. One that runs out of steps may have up to 50 meV left. The size correction (after Kumagai and Oba) uses a static permittivity taken as 6.5 to 15.0 by axis. In our DFT code's perturbation theory with r²SCAN a polar vibration is too near zero in frequency to fix the permittivity, and that vibration is taken as real and very soft. Of two sites it is on the one that is lowest at a charge of −4, by 0.17 eV in PBEsol. Its other charges were started only there, and on another site its levels may differ.", "Aligned by the mean electrostatic potential, HSE06's valence-band top lies 0.19 eV below r²SCAN+rVV10's, and its conduction-band bottom 0.20 eV above r²SCAN+rVV10's, whose gap is 1.05 eV with the supercell's settings. These values leave out spin–orbit coupling, which narrows the ground state's gap by 0.07 eV. Unless it is said below, a deep level stays put while those edges move, so its depth changes by that edge's shift.", "At a charge of −2, its 6 nearest Se (at first 2.53 Å away) move by up to 0.1 Å outwards and 0.4 Å inwards. At a charge of −1, with three unpaired electrons and 73% of the atoms' spin on four W and two Se, its 6 nearest Se (at first 2.53 Å away) move about 0.05 Å inwards. At a charge of 0, with two unpaired electrons and 71% of the atoms' spin on three Se and two W, its 6 nearest Se (at first 2.53 Å away) move by up to 0.2 Å outwards and 0.3 Å inwards. At a charge of +1, with one unpaired electron and 40% of the atoms' spin on three W and one Se, its 6 nearest Se (at first 2.53 Å away) move by up to 0.1 Å outwards and 0.3 Å inwards.", "These energies put the crystal 1 meV per atom above its competing phases of other formulas, which is within the functional's error, so it is taken as level with them, which narrows the chemical potentials' range or fixes them.", "At a charge of 0 the defect can capture an electron from the conduction-band bottom, which frees 0.89 eV. The atoms then move, by 3.7 amu^½ Å in mass-weighted distance, and give 0.08 eV to phonons, so the emission peaks at 0.81 eV. They relax too little within the cell for the phonons' energy to be told from noise, but by a classical estimate the band is 0.15 eV wide at half its height at 300 K. As it came, that energy is 17 meV, for a Huang–Rhys factor of 4.7, which is only for information. The two states' parabolas cross 2.0 eV up, which is the classical barrier to capture without light. Any error in HSE06's gap passes into these energies. With so little relaxation the barrier can't be told from noise either. In our tests in GaN, this method's emission peaks were 0.15 to 0.9 eV too low.", "At a charge of −2 or above, the vacancy's holes can bond the anions around it in many ways. So further starting structures brought those anions together, or moved one towards the empty site. The most promising new structures, if any, were also relaxed in r²SCAN+rVV10, and count where it finds them clearly lower. A still lower one isn't ruled out. Not every starting structure settled in the search for a distortion that traps a hole at a charge of −2, so a lower state at a charge of −1 may have been missed.", "These further numbers aren't settled. A state at a charge of +2 isn't counted, since a carrier is too loosely held for this method to be trusted on its energy. A state at a charge of −4 isn't counted, since some of the charge is in a band. If they are counted, then by r²SCAN+rVV10's own states, at +2, +1, 0, −1, −2 and −4, (+2/+1) lies 0.11 eV above the valence-band top, and (−1/−4) lies 0.61 eV above the valence-band top. A carrier in a wide orbital is counted from its band edge there, and moves with it from r²SCAN to HSE06. The energy of so spread an electron depends on the cell. At its one k-point, the perfect crystal's lowest empty level lies 0.21 eV above the conduction-band bottom. The energy of so spread a hole depends on the cell. At its one k-point, the perfect crystal's highest filled level lies 0.22 eV below the valence-band top. The formation energy in mid-gap is then 2.95 eV, under the conditions of growth that favour the defect most.", "The level (+1/0) lies inside r²SCAN's own valence band, and would leave the gap if it moved with that edge to HSE06's. The level (+1/0) lies so near the valence-band top that the charge +1 may not be stable. The charge −1 is stable by only 0.11 eV, which is within this method's error, so it may not be stable at all. Each charge's spin was chosen at a k-point that splits degenerate levels, and in PBEsol unless another came close there, so a higher one may be the true one.", "The remaining notes are on the crystal's structure and ground state.", "At its size, the gap in r²SCAN+rVV10 is typically 20 to 40% too narrow, by our tests, and can be under half the real one."]}, "run_times": {"this_property": ["Our DFT code, r²SCAN single point, 2 runs (12 atoms): 10 s (49 k-points) and 24 s (242 k-points) on 4 vCPUs (AMD EPYC).", "Our DFT code, r²SCAN single point with band energies, 3 runs (12 atoms): from 12 s (49 k-points, bands at 18 k-points) to 25 s (49 k-points, bands at 47 k-points) on 4 vCPUs (AMD EPYC), summing to 49 s.", "Our DFT code, HSE06 single point with band energies (12 atoms, 64 k-points, bands at 3 k-points): 56 s on 16 vCPUs (AMD EPYC).", "Our DFT code, r²SCAN DFPT Γ-point phonons, permittivity and Born charges with their ground state (12 atoms, 200 k-points, further k-points of its own for the field's response): 2.0 min on 16 vCPUs (AMD EPYC).", "pydefect, finite-size charge corrections, 40 runs: 2 to 5 s each on 4 vCPUs, summing to 1.9 min.", "Its runs, timed or not, include those on the perfect crystal, and any on an element, but not those behind its hull of competing phases."]}}